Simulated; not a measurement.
{"conductor": "Al3Sc (L12)", "boundary": "Σ3 (112)[1-10] symmetric tilt boundary", "disorientation_deg": 60.0, "guest": "Ta in place of Sc", "series": ["The resistance that guests add to the Σ3 (112)[1-10] symmetric tilt boundary of Al3Sc (L12)", "The resistance that Ta adds to conductors' grain boundaries"], "method": "Landauer transmission at zero bias between two semi-infinite perfect crystals, from plane-wave PAW DFT in our DFT code, in r²SCAN, PBEsol and LAK (the meta-GGA of Lebeda, Aschebrock and Kümmel), all on one structure. The junction's potential comes from a slab of 236 atoms, with about 15 Å or more of each crystal, k-points that span 38 Å or more, a Gaussian smearing of 0.1 eV and no search for lower electronic states. Each crystal's potential comes from a bulk run of its own. The plane waves fade out smoothly around 330 eV in r²SCAN, 300 eV in PBEsol and 570 eV in LAK. The conductance per area, G, is averaged over the electrons' energies at 300 K, with the atoms at rest, and is summed over 429 inequivalent k-points in r²SCAN, which the program refined. With G₁ and G₂ the perfect crystals' ballistic conductances, the specific resistance is 1/G − (1/G₁ + 1/G₂)/2, a formula that takes the arriving electrons' directions to be randomised. 1 fΩ m² is 10⁻¹⁵ Ω m². Those sizes and methods are of the cell with 1.22 guests per nm². The clean boundary has the same cutoffs, in its own repeat.", "structure_found_by": "The clean boundary is flat, ordered and at 0 K. 9,263 trials on interatomic potentials, ranked by the learned potential PET-MAD, proposed its forms, at the crystal's own composition. r²SCAN relaxed the best in a periodic bicrystal, whose boundaries are about 13 Å apart, and this is the lowest that ended soundly, or the simplest that ties with it. It was then set between two perfect crystals at r²SCAN's lattice, which were held at the offset of that bicrystal's grains, and r²SCAN relaxed the 19 Å between them again, in a slab with about 7 Å or more of each. At 0.61 guests per nm², a learned potential proposed the guest's sites, r²SCAN relaxed 6 of them, and the lowest sound one was taken. Each denser cell starts from that site in a smaller repeat, with no new search, so it needn't be the lowest form at its coverage, and whether it would form wasn't calculated. Every cell was relaxed as a bicrystal with guests at one of its two boundaries, whose grains could part and slide, and then between perfect crystals as the clean one was. The guests are an ordered array, and not a random one. The dilute guest had no moment over 0.1 μB, so no cell has spin.", "tests": "On 15 ordered grain boundaries in 11 conductors, 25 Å of each crystal in the slab changed the resistance by at most 0.5%. Relaxing a region about 10 Å thicker around each of those boundaries changed its resistance by at most 2%. As a second code, SIESTA with TBtrans repeated 200 of our smaller ordered boundaries in PBEsol, on the same structures and by the same formula. Of those, 95 had a guest, and 183 were drawn at random. It gave no result on 2 more. Our DFT code's whole resistance differed from SIESTA's by a median 1.3%, and by at most 20%. In seven null tests, in which the guest was the host's own atom in a shaken supercell, the resistance came within 1.5% of the clean boundary's, and our margin for a real change is twice that. Without the refined run, what the guests add in the main method moved by a median 0.2% of the clean boundary's resistance, and by at most 3%, in 51 cells of 19 cases. A null test at copper's coherent twin was then 3.6% off, so without that run the margin is 7% at a boundary that reflects under a tenth.", "lab_check": "We found no usable measurement of what a known amount of an impurity adds to a boundary's resistance. On elemental metals' clean boundaries this method missed its lab check, as in earlier studies, since real polycrystals resisted up to several times as much.", "the_dilute_site": {"about": "In r²SCAN, PBEsol and RPBE, on r²SCAN's structures, scaled to each method's lattice, at a fixed length and at 0 K. A negative energy favours the boundary over the guest's lowest such site in the bulk. In 20 tests, twice the area moved such an energy by about 0.04 eV on average (3 to 6% of the mean size), and by 0.2 eV at most. The lab check above isn't of these energies.", "sort": "in place of Sc", "distance_from_the_boundary's_plane_A": 2.0, "segregation_energy_eV": {"r²SCAN": -0.69, "PBEsol": -0.66, "RPBE": -0.65}}, "by_coverage": [{"guests_per_nm2": 0.61, "guests'_spacing_along_their_rows_and_between_those_A": [13.6, 12.1], "doubts": ["Some of these results are doubtful; see the notes after them."], "results": {"r²SCAN": {"specific_resistance_fOhm_m2": 1.81, "conductance_per_fOhm_m2": 0.2786, "perfect_crystal's_ballistic_conductance_per_fOhm_m2": 0.562, "percent_of_channels_reflected": 50.4, "program's_estimate_of_the_k_sum's_error_in_the_conductance_percent": 0.6}, "PBEsol": {"specific_resistance_fOhm_m2": 1.77, "conductance_per_fOhm_m2": 0.2823, "perfect_crystal's_ballistic_conductance_per_fOhm_m2": 0.564, "percent_of_channels_reflected": 50.0, "program's_estimate_of_the_k_sum's_error_in_the_conductance_percent": 0.7}, "LAK": {"specific_resistance_fOhm_m2": 1.81, "conductance_per_fOhm_m2": 0.2782, "perfect_crystal's_ballistic_conductance_per_fOhm_m2": 0.561, "percent_of_channels_reflected": 50.4, "program's_estimate_of_the_k_sum's_error_in_the_conductance_percent": 0.6}}, "clean_boundary's_specific_resistance_fOhm_m2": {"r²SCAN": 1.78, "PBEsol": 1.74, "LAK": 1.77}, "added_resistance_fOhm_m2": {"r²SCAN": 0.03, "PBEsol": 0.03, "LAK": 0.04}, "added_as_percent_of_the_clean": {"r²SCAN": 2, "PBEsol": 2, "LAK": 2}, "agreement": "The change is within our margin of 3% in every method.", "in_r²SCAN": {"guest's_neighbours_within_1.25_times_its_shortest_bonds_A": {"Al": [2.72, 2.72, 2.73, 2.73, 2.75, 2.79, 2.79, 2.84, 2.86, 2.86, 2.92]}, "widening_over_the_clean_boundary_A": -0.03, "grains'_slide_from_the_start_A": 0.02, "largest_change_in_a_distance_under_3.5_A_from_the_start_A": 0.02, "guest's_Bader_charge_e": -1.12}, "notes_on_the_results": {"doubts": ["In r²SCAN and PBEsol and LAK this cell or the clean one lacks the second, refined self-consistent run, so their difference is less sure.", "In the transmission's longer slab r²SCAN leaves a force of 0.10 eV/Å on a relaxed atom."]}}, {"guests_per_nm2": 1.22, "guests'_spacing_along_their_rows_and_between_those_A": [7.1, 11.6], "doubts": ["Some of these results are doubtful; see the notes after them."], "results": {"r²SCAN": {"specific_resistance_fOhm_m2": 1.85, "conductance_per_fOhm_m2": 0.2758, "perfect_crystal's_ballistic_conductance_per_fOhm_m2": 0.562, "percent_of_channels_reflected": 50.9, "program's_estimate_of_the_k_sum's_error_in_the_conductance_percent": 0.8}, "PBEsol": {"specific_resistance_fOhm_m2": 1.8, "conductance_per_fOhm_m2": 0.2797, "perfect_crystal's_ballistic_conductance_per_fOhm_m2": 0.565, "percent_of_channels_reflected": 50.5, "program's_estimate_of_the_k_sum's_error_in_the_conductance_percent": 0.8}, "LAK": {"specific_resistance_fOhm_m2": 1.85, "conductance_per_fOhm_m2": 0.2754, "perfect_crystal's_ballistic_conductance_per_fOhm_m2": 0.561, "percent_of_channels_reflected": 50.9, "program's_estimate_of_the_k_sum's_error_in_the_conductance_percent": 0.8}}, "clean_boundary's_specific_resistance_fOhm_m2": {"r²SCAN": 1.78, "PBEsol": 1.74, "LAK": 1.77}, "added_resistance_fOhm_m2": {"r²SCAN": 0.07, "PBEsol": 0.07, "LAK": 0.08}, "added_as_percent_of_the_clean": {"r²SCAN": 4, "PBEsol": 4, "LAK": 4}, "agreement": "All 3 methods with a value have it raise the resistance, by 4%.", "in_r²SCAN": {"guest's_neighbours_within_1.25_times_its_shortest_bonds_A": {"Al": [2.72, 2.72, 2.72, 2.73, 2.76, 2.79, 2.8, 2.84, 2.86, 2.87, 2.92]}, "widening_over_the_clean_boundary_A": -0.06, "grains'_slide_from_the_start_A": 0.07, "largest_change_in_a_distance_under_3.5_A_from_the_start_A": 0.09, "guest's_Bader_charge_e": -1.13}, "notes_on_the_results": {"doubts": ["In r²SCAN and PBEsol and LAK this cell or the clean one lacks the second, refined self-consistent run, so their difference is less sure.", "In the transmission's longer slab r²SCAN leaves a force of 0.10 eV/Å on a relaxed atom."]}}], "the_boundary": {"about": "In r²SCAN, for the clean boundary in the periodic bicrystal. A bond joins unlike atoms within 3.61 Å. An atom is disturbed if its neighbours lie, as a root mean square, over a tenth of the shortest bond from their places in either grain.", "lattice_constants_A": [4.087, 4.087, 4.087], "energy_J_m2": 0.94, "excess_volume_A3_per_A2": 0.29, "repeat's_area_A2": 81.8, "the_boundary's_plane_is": "no mirror or glide plane", "disturbed_atoms_per_nm2": 31.8, "net_bonds_missing_per_nm2": 4.9, "shortest_distances_A": {"bicrystal": {"Al–Al": 2.67, "Al–Sc": 2.76, "Sc–Sc": 3.05}, "bulk": {"Al–Al": 2.89, "Al–Sc": 2.89, "Sc–Sc": 4.09}}}, "structure_at_1.22_guests_per_nm2": {"guest's_place_among_the_atoms_between_counted_from_0": 36, "repeat_in_the_plane_A": [[11.5587, 0.0, 0.0], [0.0, 7.0782, 0.0]], "lower_crystal": {"fills_the_heights_below_A": 3.11, "vectors_A": [[5.7793, 0.0, 0.0], [0.0, 7.0782, 0.0], [-2.8897, 2.3594, 1.6684]], "atoms_A": [["Sc", 5.779, 2.245, 6.029], ["Al", 4.335, 2.245, 8.532], ["Al", 7.224, 2.245, 8.532], ["Al", 5.779, 4.605, 7.698]]}, "atoms_between_A": [["Al", 1.448, 2.248, 3.523], ["Al", 4.329, 2.249, 3.524], ["Al", 7.229, 2.25, 3.524], ["Al", 10.112, 2.251, 3.523], ["Al", 0.0, 6.957, 4.369], ["Al", 5.779, 6.955, 4.364], ["Sc", 8.671, 6.959, 4.353], ["Sc", 2.888, 6.955, 4.356], ["Al", 10.116, 4.609, 5.211], ["Al", 1.438, 4.605, 5.213], ["Al", 4.338, 4.599, 5.21], ["Al", 7.226, 4.604, 5.208], ["Al", 8.674, 2.246, 6.011], ["Al", 2.885, 2.245, 6.005], ["Sc", 5.786, 2.234, 6.024], ["Sc", -0.006, 2.246, 6.022], ["Al", 7.242, 6.943, 6.853], ["Al", 4.329, 6.939, 6.857], ["Al", 10.111, 6.951, 6.867], ["Al", 1.439, 6.948, 6.872], ["Al", 0.0, 4.599, 7.747], ["Al", 5.776, 4.58, 7.738], ["Sc", 2.893, 4.597, 7.761], ["Sc", 8.665, 4.612, 7.773], ["Al", 4.34, 2.211, 8.462], ["Al", 7.244, 2.217, 8.469], ["Al", 1.426, 2.234, 8.475], ["Al", 10.11, 2.234, 8.481], ["Sc", 5.797, 6.926, 9.319], ["Al", 2.907, 6.943, 9.371], ["Al", 8.654, 6.945, 9.393], ["Sc", -0.014, 6.95, 9.397], ["Al", 1.491, 4.691, 10.386], ["Al", 10.015, 4.665, 10.432], ["Al", 4.374, 4.657, 10.495], ["Al", 7.233, 4.639, 10.573], ["Ta", 8.669, 2.247, 10.785], ["Sc", 2.889, 2.275, 10.812], ["Al", 5.807, 2.227, 10.842], ["Al", 11.53, 2.342, 10.906], ["Al", 4.375, 7.014, 11.88], ["Al", 1.554, -0.016, 11.883], ["Al", 7.236, 7.027, 11.881], ["Al", 9.975, -0.02, 11.885], ["Sc", 0.009, 4.901, 12.949], ["Al", 7.202, 2.51, 13.072], ["Al", 4.411, 2.514, 13.092], ["Al", 10.034, 2.433, 13.134], ["Al", 1.475, 2.424, 13.154], ["Al", 5.784, 4.999, 13.605], ["Sc", 8.6, 4.918, 13.608], ["Sc", 2.959, 4.911, 13.612], ["Al", 10.164, 0.109, 14.586], ["Al", 1.399, 0.109, 14.591], ["Al", 7.188, 0.178, 14.617], ["Al", 4.372, 0.182, 14.62], ["Al", 8.657, 2.564, 15.476], ["Al", 2.902, 2.551, 15.485], ["Sc", 5.79, 2.565, 15.503], ["Sc", -0.009, 2.523, 15.5], ["Al", 10.136, 4.919, 16.155], ["Al", 1.422, 4.909, 16.157], ["Al", 4.342, 4.923, 16.216], ["Al", 7.224, 4.931, 16.217], ["Al", 0.002, 0.153, 17.091], ["Al", 5.781, 0.166, 17.098], ["Sc", 2.889, 0.16, 17.114], ["Sc", 8.672, 0.17, 17.117], ["Al", 1.449, 2.527, 17.941], ["Al", 10.115, 2.528, 17.942], ["Al", 4.336, 2.527, 17.951], ["Al", 7.223, 2.529, 17.953], ["Sc", 0.0, 4.889, 18.729], ["Al", 2.888, 4.883, 18.747], ["Al", 8.673, 4.89, 18.75], ["Sc", 5.781, 4.895, 18.746], ["Al", 4.336, 0.161, 19.609], ["Al", 1.445, 0.159, 19.605], ["Al", 10.116, 0.16, 19.606], ["Al", 7.225, 0.163, 19.609], ["Al", 5.781, 2.532, 20.447], ["Al", 0.002, 2.532, 20.441], ["Sc", 8.672, 2.527, 20.432], ["Sc", 2.89, 2.527, 20.433], ["Al", 7.232, 4.894, 21.268], ["Al", 4.331, 4.892, 21.268], ["Al", 1.449, 4.891, 21.266], ["Al", 10.112, 4.892, 21.267], ["Al", 8.671, 0.171, 22.108], ["Al", 2.891, 0.17, 22.108], ["Sc", 0.002, 0.171, 22.104], ["Sc", 5.78, 0.171, 22.106]], "upper_crystal": {"fills_the_heights_above_A": 22.53, "vectors_A": [[-5.7793, 0.0, 0.0], [0.0, -7.0782, 0.0], [2.8897, -2.3594, 1.6684]], "atoms_A": [["Sc", 5.781, 4.897, 18.776], ["Al", 7.226, 4.897, 21.278], ["Al", 4.336, 4.897, 21.278], ["Al", 5.781, 2.538, 20.444]]}}, "run_times": ["r²SCAN relaxation between two leads, in our DFT code (156 atoms): 12 s on one H200.", "r²SCAN relaxation of a bicrystal and its third vector, in our DFT code, 2 runs (120 to 240 atoms): 10 to 14 s each on one H100.", "r²SCAN relaxation of a bicrystal and its third vector, in our DFT code, 2 runs (120 to 240 atoms): 41 to 144 s each on 32 vCPUs (AMD EPYC 9755, Intel Xeon).", "r²SCAN relaxation between two leads, in our DFT code, 2 runs (156 to 312 atoms): 15 to 28 s each on one H100.", "r²SCAN transmission in our DFT code, 2 runs (236 to 472 atoms): 146 to 403 s each on one H100.", "PBEsol transmission in our DFT code, 2 runs (236 to 472 atoms): 141 to 411 s each on one H100.", "LAK transmission in our DFT code, 2 runs (236 to 472 atoms): 300 to 3,680 s each on one H100.", "r²SCAN transmission in our DFT code (236 atoms): 1,796 s on 32 vCPUs (Intel Xeon).", "PBEsol transmission in our DFT code (236 atoms): 2,206 s on 32 vCPUs (Intel Xeon).", "LAK transmission in our DFT code (236 atoms): 2,764 s on 32 vCPUs (AMD EPYC)."]}